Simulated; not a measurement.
{"what": "The passage of one Ti atom through monolayer h-BN with a 21.8° tilt boundary of pentagons and heptagons, with B–B bonds.", "series": ["Metals through monolayer h-BN with a 21.8° tilt boundary of pentagons and heptagons, with B–B bonds (the metal changes)", "Ti through openings in monolayer h-BN (the opening changes)"], "method": "Plane-wave PAW DFT in our DFT code, with a smooth cutoff about 510 eV, Gaussian smearing of 0.01 eV, a dipole correction and a search for lower electronic states at each minimum and top. Structures, and every value that names no other method, are from r²SCAN+rVV10 on Γ alone, at its own lattice constant. The values of HSE06+rVV10, rev-vdW-DF2, RPBE are single points at those structures, and not their own minima or saddles. HSE06's rVV10 has our DFT code's own fitted damping. RPBE has no dispersion. The periodic cell is neutral, with one guest, and the sheet free-standing, with no substrate, metal film or field. Energies are static, with no zero-point or thermal terms, and with collinear spin and no spin–orbit coupling.", "search": "The learned potential PET-MAD-S 1.6 proposed the structures: it dropped the atom on up to ten spots of each face (or of one, where they're alike) and put it at 16 random places in the sheet, all within 2.3 Å of the defect's middle, and relaxed 15 ways through, of which 1 had its minima relaxed in DFT. The minima and tops given here were then relaxed in r²SCAN+rVV10, with every atom free and the cell fixed, the tops by a climbing elastic band. The atom was also dropped into the widest channel in r²SCAN+rVV10 itself. The path is the lowest over all those hops, which may be joined through copies by symmetry. Hops that looked far lower than the highest weren't climbed. No path was tried on which the atom stays behind in place of one of the sheet's, so a lower route may exist.", "lab_check": "The barriers are unchecked, as we found no measured one for a metal's passage through a known opening. Against related measurements, mostly on supported sheets or bulk crystals, r²SCAN+rVV10 missed two of our marks. Taking a top under the free atom's energy plus 0.3 eV as passable, it gave 4 of 5 reported outcomes (3 of them inferred with DFT's help), but not the only one that was blocked, Au at bilayer silica. For K on graphene it gave a binding 46% (0.46 eV) stronger, and a height just over 7% lower, than those on graphite, against marks of 25% and 7%. It met our marks on 6 bond lengths in graphene's holes (1.2% off on average; 4 are EXAFS fits of N-doped carbon powders) and on adatoms' sites and magnetism (5 of 6 right, but not Co's site).", "known_errors": "The search can miss a lower path or minimum. A second one, with other random starts and twice the effort, moved 5 of 58 random cases' barriers by over 0.1 eV: one down by 0.4 eV (53%), and four up by 8 to 14%. Another learned potential led DFT to a barrier over 0.1 eV lower in 2 of 27 (by 4 to 5%), and to such a deeper minimum in 1 of 28 (by 7% of its binding). Cells about twice as large moved 10 barriers by 0.05 eV on average (1.5% of their mean, but 45% of the smallest), and their binding energies by up to 7%, though the cases that depend most on the k-mesh weren't among them. In 4 cases VASP, on the same structures, differed by up to 0.02 eV in the barrier (at most 8%) and up to 0.13 eV in the binding energy (29% of that one).", "definitions": "A minimum counts if the guest has pulled none of the sheet's atoms from its place and lies within 3.1 Å of the defect's axis, or else only where no other was found. A landing is the lowest such one that an atom dropped from that side relaxed into, which can lie within the sheet, or at which the proposed paths stopped at over 0.5 Å from the middle on that side, if the way from there has the same top. A barrier is the path's top over that landing, so it leaves out the energy to get away again afterwards. The binding energy is the free atom's and the empty sheet's, less that of the deepest minimum that counts, which needn't lie on the path. A height is over the sheet's middle plane, as that lies about the atom. The solid metal is hcp Ti.", "empty_sheet": {"cell": "B48N48", "unstrained_lattice_constant_A": 2.499, "faces_are_alike": false, "widest_straight_channel_radius_to_the_nuclei_A": 1.59, "buckling_A": 2.13, "cell_moment_muB": {"r²SCAN+rVV10": 0.0, "HSE06+rVV10": 0.0, "rev-vdW-DF2": 0.0, "RPBE": 0.0}, "highest_filled_and_lowest_empty_level_from_the_upper_vacuum_eV": {"r²SCAN+rVV10": [-5.38, -2.05], "HSE06+rVV10": [-5.95, -1.81]}, "about": "The cell holds two opposed boundaries, 9.7 Å apart, and its sides were relaxed before the guest came. The second has the other element's like bonds, and the levels can be its."}, "free_atom_moment_muB": {"r²SCAN+rVV10": 4.0, "HSE06+rVV10": 2.0, "rev-vdW-DF2": 3.47, "RPBE": 3.67}, "outcome": "In r²SCAN+rVV10 the cell's moment is 4 μB at the upper landing and 2 at the top, so the barrier assumes that the spin changes freely on the way.", "energies": {"barrier_from_above_eV": {"r²SCAN+rVV10": 2.33, "HSE06+rVV10": 2.45, "rev-vdW-DF2": 1.93, "RPBE": 1.96}, "barrier_from_below_eV": {"r²SCAN+rVV10": 2.41, "HSE06+rVV10": 2.56, "rev-vdW-DF2": 2.03, "RPBE": 1.96}, "binding_energy_eV": {"r²SCAN+rVV10": 1.41, "HSE06+rVV10": 1.25, "rev-vdW-DF2": 1.51, "RPBE": 0.94}, "top_over_the_free_atom_eV": {"r²SCAN+rVV10": 1.01, "HSE06+rVV10": 1.31, "rev-vdW-DF2": 0.51, "RPBE": 1.02}, "deepest_minimum_over_the_solid_metal_eV": {"r²SCAN+rVV10": 3.47}, "top_over_the_solid_metal_eV": {"r²SCAN+rVV10": 5.88}, "deepest_minimum_over_an_adatom_on_the_perfect_sheet_eV": {"r²SCAN+rVV10": -0.57, "HSE06+rVV10": -0.55, "rev-vdW-DF2": -0.6, "RPBE": -0.57}, "top_over_an_adatom_on_the_perfect_sheet_eV": {"r²SCAN+rVV10": 1.84, "HSE06+rVV10": 2.0, "rev-vdW-DF2": 1.42, "RPBE": 1.39}}, "agreement": {"barrier_from_above": "The 4 functionals span 0.52 eV (22% of r²SCAN+rVV10's value), and agree on the sign.", "binding_energy": "The 4 functionals span 0.57 eV (40% of r²SCAN+rVV10's value), and agree on the sign.", "top_over_the_free_atom": "The 4 functionals span 0.80 eV (79% of r²SCAN+rVV10's value), and agree on the sign."}, "rates": {"about": "log₁₀ of the passages a second of an atom at the upper landing, by Arrhenius's law with an assumed, and not calculated, attempt frequency of 10¹³ per second. It leaves out getting away on the far side, and the atom's leaving by easier ways.", "at_100_C": {"r²SCAN+rVV10": -18.5, "HSE06+rVV10": -20.1, "rev-vdW-DF2": -13.1, "RPBE": -13.5, "spread_in_decades": 7.0}, "at_400_C": {"r²SCAN+rVV10": -4.4, "HSE06+rVV10": -5.3, "rev-vdW-DF2": -1.4, "RPBE": -1.7, "spread_in_decades": 3.9}}, "landing_from_above": {"height_A": 1.98, "nearest_neighbours_A": {"N": [2.37, 2.48], "B": [2.39, 2.43]}, "guest_hirshfeld_moment_muB": 3.02, "guest_bader_charge_e": 0.56, "largest_move_of_a_sheet_atom_A": 0.08, "cell_moment_muB": {"r²SCAN+rVV10": 4.0, "HSE06+rVV10": 4.0, "rev-vdW-DF2": 4.0, "RPBE": 4.0}, "highest_filled_and_lowest_empty_level_from_the_upper_vacuum_eV": {"r²SCAN+rVV10": [-3.44, -2.52], "HSE06+rVV10": [-3.68, -2.3]}}, "landing_from_below": {"height_A": -1.77, "nearest_neighbours_A": {"N": [2.41, 2.41], "B": [2.47, 2.47, 2.56, 2.56]}, "guest_hirshfeld_moment_muB": 2.92, "guest_bader_charge_e": 0.6, "largest_move_of_a_sheet_atom_A": 0.06, "cell_moment_muB": {"r²SCAN+rVV10": 4.0, "HSE06+rVV10": 4.0, "rev-vdW-DF2": 4.0, "RPBE": 4.0}, "highest_filled_and_lowest_empty_level_from_the_upper_vacuum_eV": {"r²SCAN+rVV10": [-3.35, -2.5], "HSE06+rVV10": [-3.51, -2.23]}}, "top_of_the_path": {"height_A": 0.06, "nearest_neighbours_A": {"N": [1.87, 2.1, 2.29], "B": [1.98, 2.09, 2.11, 2.3]}, "guest_hirshfeld_moment_muB": 1.03, "guest_bader_charge_e": 1.4, "sheet_bonds_opened": ["B–N from 1.52 to 3.32 Å"], "largest_move_of_a_sheet_atom_A": 1.6, "cell_moment_muB": {"r²SCAN+rVV10": 2.0, "HSE06+rVV10": 2.0, "rev-vdW-DF2": 2.0, "RPBE": 2.0}, "highest_filled_and_lowest_empty_level_from_the_upper_vacuum_eV": {"r²SCAN+rVV10": [-3.79, -2.92], "HSE06+rVV10": [-4.22, -2.68]}, "energy_of_bending_the_sheet_alone_eV": 6.93}, "path": {"about": "From above to below, in r²SCAN+rVV10. Energies count from the landing from above, and the images' include the smearing's entropy.", "steps": [{"minimum_eV": 0.0, "height_A": 1.98, "nearest_neighbours_A": {"N": [2.37, 2.48], "B": [2.39, 2.43]}}, {"hop": "climbed", "top_eV": 0.76, "images_height_A": [1.98, 1.98, 1.71, 1.54, 1.51], "images_eV": [0.0, 0.03, 0.76, 0.47, 0.41], "images_cell_moment_muB": [4.0, 4.0, 2.0, 2.0, 2.0]}, {"minimum_eV": 0.41, "height_A": 1.51, "nearest_neighbours_A": {"N": [1.93, 2.34], "B": [2.07, 2.29, 2.53]}}, {"hop": "climbed", "top_eV": 2.33, "images_height_A": [1.51, 1.52, 1.57, 1.56, 0.06, -1.32, -1.46, -1.78, -1.77], "images_eV": [0.41, 0.48, 0.73, 1.14, 2.33, 1.02, 0.95, -0.03, -0.08], "images_cell_moment_muB": [2.0, 2.0, 2.0, 2.0, 2.0, 2.0, 2.0, 4.0, 4.0]}, {"minimum_eV": -0.08, "height_A": -1.77, "nearest_neighbours_A": {"N": [2.41, 2.41], "B": [2.47, 2.47, 2.56, 2.56]}}], "crosses_this_far_from_the_axis_A": 0.5}, "structures": {"about": "Cartesian positions in Å, from r²SCAN+rVV10, of the guest and of 24 of the sheet's atoms about its way.", "cell": [[13.252, 0.0, 0.0], [0.0, 19.331, 0.0], [0.0, 0.0, 14.0]], "empty": ["N 2.84 1.18 1.08", "B 0.93 -3.14 0.40", "B 1.44 0.83 1.02", "B 1.44 -0.83 1.02", "N 0.45 -1.79 0.70", "B 3.67 0.00 1.03", "N 2.84 -1.18 1.08", "B -0.96 -1.41 0.66", "N -3.78 -1.18 1.08", "B -3.30 -2.42 0.64", "N -1.87 -2.55 0.48", "B -2.95 0.00 1.03", "N -1.51 0.00 0.80", "N -3.78 1.18 1.08", "B -3.30 2.42 0.64", "B -1.41 -3.88 0.17", "N -1.87 2.55 0.48", "B -1.41 3.88 0.17", "N 0.45 1.79 0.70", "B -0.96 1.41 0.66", "B 0.93 3.14 0.40", "N 0.00 4.20 0.11", "N 2.35 3.44 0.35", "B 3.33 2.42 0.64"], "landing_from_above": ["Ti -0.23 0.49 2.77", "N 2.86 1.17 1.12", "B 0.94 -3.14 0.39", "B 1.46 0.82 1.10", "B 1.45 -0.83 1.04", "N 0.45 -1.79 0.69", "B 3.69 0.00 1.04", "N 2.85 -1.17 1.08", "B -0.96 -1.43 0.67", "N -3.78 -1.18 1.11", "B -3.30 -2.42 0.67", "N -1.87 -2.56 0.50", "B -2.96 0.00 1.05", "N -1.50 -0.01 0.84", "N -3.78 1.18 1.07", "B -3.31 2.42 0.60", "B -1.41 -3.89 0.18", "N -1.89 2.55 0.42", "B -1.41 3.89 0.14", "N 0.44 1.80 0.76", "B -0.98 1.44 0.66", "B 0.93 3.15 0.45", "N 0.00 4.20 0.12", "N 2.35 3.44 0.41", "B 3.33 2.41 0.68"], "landing_from_below": ["Ti 0.37 0.00 -0.98", "N 2.86 1.18 1.13", "B 0.94 -3.13 0.36", "B 1.46 0.82 1.09", "B 1.46 -0.82 1.09", "N 0.45 -1.77 0.66", "B 3.69 0.00 1.07", "N 2.86 -1.18 1.13", "B -0.98 -1.42 0.66", "N -3.78 -1.18 1.09", "B -3.30 -2.42 0.66", "N -1.88 -2.56 0.50", "B -2.96 0.00 1.04", "N -1.51 0.00 0.82", "N -3.78 1.18 1.09", "B -3.31 2.42 0.66", "B -1.41 -3.89 0.17", "N -1.88 2.56 0.50", "B -1.41 3.89 0.17", "N 0.45 1.77 0.66", "B -0.98 1.42 0.66", "B 0.94 3.13 0.35", "N 0.00 4.18 0.08", "N 2.35 3.42 0.32", "B 3.33 2.40 0.64"], "top_of_the_path": ["Ti -0.39 0.27 0.48", "N 2.91 1.01 -0.31", "B 0.89 -3.15 1.01", "B 1.51 0.74 -0.25", "B 1.43 -0.75 0.77", "N 0.38 -1.77 1.18", "B 3.70 0.00 0.33", "N 2.84 -1.02 0.88", "B -1.08 -1.62 1.59", "N -3.87 -1.14 1.40", "B -3.38 -2.48 1.40", "N -1.95 -2.75 1.51", "B -2.97 -0.03 1.29", "N -1.63 -0.28 1.76", "N -3.65 1.16 0.67", "B -3.23 2.34 -0.06", "B -1.46 -4.03 1.11", "N -1.89 2.57 -0.63", "B -1.40 3.92 -0.71", "N 0.50 1.76 -0.70", "B -0.98 1.53 -0.93", "B 1.00 3.12 -0.72", "N 0.03 4.19 -0.81", "N 2.42 3.39 -0.66", "B 3.39 2.32 -0.44"]}, "run_times": ["relaxation with r²SCAN+rVV10 in our DFT code (2 atoms): 4 s on 8 vCPUs (AMD EPYC).", "starting structures, relaxed by the learned potential PET-MAD-S 1.6 (96 atoms): 117 s on 4 vCPUs (AMD EPYC).", "relaxation with r²SCAN+rVV10 in our DFT code (96 atoms): 33 s on 16 vCPUs (AMD EPYC).", "r²SCAN+rVV10 relaxations in our DFT code, with searches for lower electronic states, 12 runs (96 to 97 atoms): 25 to 667 s each on 16 vCPUs (AMD EPYC, Intel Xeon).", "a search for resting places and paths, by the learned potential PET-MAD-S 1.6 (97 atoms): 808 s on 8 vCPUs (Intel Xeon).", "r²SCAN+rVV10 climbing elastic band in our DFT code, with a search for lower electronic states at its top, 2 runs (97 atoms): 1,442 to 1,832 s each on 16 vCPUs (AMD EPYC).", "single points in our DFT code, with searches for lower electronic states, by r²SCAN+rVV10, rev-vdW-DF2, RPBE, 5 runs (1 to 97 atoms): 63 to 505 s each on 16 vCPUs (AMD EPYC).", "HSE06+rVV10 single point in our DFT code, started from r²SCAN+rVV10's, with searches for lower electronic states, 4 runs (96 to 97 atoms): 18 to 36 s each on one H200.", "single points in our DFT code, with searches for lower electronic states, by r²SCAN+rVV10 (96 atoms): 143 s on 16 vCPUs (AMD EPYC).", "HSE06+rVV10 single point in our DFT code, started from r²SCAN+rVV10's, with searches for lower electronic states (1 atoms): 19 s on one H100.", "r²SCAN+rVV10 single points of the free atom in our DFT code, from 2 starts of its spin, with searches for lower electronic states (1 atoms): 123 s on 8 vCPUs (AMD EPYC).", "rev-vdW-DF2 single points of the free atom in our DFT code, from 2 starts of its spin, with searches for lower electronic states (1 atoms): 105 s on 8 vCPUs (Intel Xeon).", "RPBE single points of the free atom in our DFT code, from 2 starts of its spin, with searches for lower electronic states (1 atoms): 50 s on 8 vCPUs (AMD EPYC).", "HSE06+rVV10 single points of the free atom in our DFT code, from 2 starts of its spin, with searches for lower electronic states (1 atoms): 210 s on 8 vCPUs (AMD EPYC).", "r²SCAN+rVV10 relaxation of the solid metal in our DFT code (2 atoms): 12 s on 8 vCPUs (AMD EPYC)."]}